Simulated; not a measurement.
{"material": "amorphous Sb₅₀Te₅₀", "nominal_atomic_percent": {"Sb": 50.0, "Te": 50.0}, "how_its_cells_were_made": "A learned potential (a NEP) cooled 6 melts of about 100 atoms (starting temperature 1200 K) at 0.7 to 2.1 K/ps, under 0.3 GPa, and another, PET-MAD, annealed them. VASP, in r²SCAN+rVV10 without spin, then relaxed each glass's atoms and volume at 0 K. The melts were cooled under a load, which was chosen to bring six trial glasses near their measured densities. So fast a quench leaves more disorder than a real glass has, and the composition may really crystallise or unmix.", "remarks": ["Some of these results are doubtful; see the notes after them."], "cell": "Number 4 of 5. One cell's values scatter about the glass's.", "atoms_in_the_cell": {"Sb": 50, "Te": 50}, "structure": {"method": "A learned potential's quench, last relaxed in r²SCAN+rVV10 by our DFT code.", "cubic_cell_side_angstrom": 15.159, "positions_angstrom": {"Sb": [[8.14, 12.16, 3.57], [7.37, 7.17, 14.38], [8.04, 8.87, 4.81], [12.77, 12.42, 7.4], [2.37, 4.35, 12.83], [10.7, 3.58, 2.01], [11.56, 6.66, 14.91], [9.92, 14.05, 0.43], [14.84, 3.7, 0.66], [5.77, 2.28, 12.16], [2.45, 9.77, 3.76], [8.69, 3.25, 10.86], [2.15, 13.28, 1.35], [5.47, 2.78, 1.47], [8.66, 14.95, 2.92], [13.82, 5.83, 6.86], [4.72, 6.55, 2.64], [1.4, 5.92, 15.1], [6.9, 8.32, 1.9], [10.48, 6.09, 6.26], [9.05, 14.39, 9.34], [13.77, 9.56, 7.15], [1.58, 13.28, 9.13], [7.01, 9.5, 9.24], [4.68, 0.87, 9.88], [7.45, 0.27, 13.54], [1.01, 5.46, 5.13], [13.67, 13.77, 14.2], [5.5, 11.22, 0.88], [6.59, 4.5, 3.6], [5.45, 4.5, 8.24], [0.01, 9.69, 0.66], [13.21, 4.7, 11.67], [13.23, 0.07, 3.04], [10.53, 6.46, 10.52], [13.2, 0.43, 10.22], [4.57, 7.28, 11.94], [5.89, 0.93, 5.72], [9.0, 10.54, 7.41], [1.93, 7.48, 7.3], [13.23, 2.96, 6.68], [1.51, 0.7, 5.93], [8.15, 10.81, 11.58], [10.87, 14.93, 4.75], [12.29, 10.12, 12.93], [5.44, 0.2, 2.94], [12.44, 12.86, 1.54], [3.83, 12.46, 12.33], [0.11, 6.51, 9.37], [5.43, 11.82, 8.52]], "Te": [[12.93, 5.48, 2.07], [1.93, 7.83, 12.18], [7.59, 13.1, 6.84], [15.07, 2.77, 12.6], [15.09, 11.54, 2.78], [9.81, 8.67, 12.58], [14.13, 9.03, 9.9], [10.79, 8.17, 8.22], [7.74, 6.1, 10.68], [3.85, 14.39, 6.77], [7.6, 6.48, 6.2], [10.76, 8.17, 4.29], [11.25, 12.0, 4.99], [4.34, 7.16, 8.67], [2.76, 10.89, 10.15], [9.88, 0.6, 11.91], [10.52, 11.71, 9.62], [14.83, 13.72, 5.53], [8.61, 11.5, 0.8], [10.97, 12.58, 12.87], [6.19, 13.35, 10.85], [0.64, 0.13, 0.17], [0.25, 7.85, 3.69], [5.67, 9.81, 12.99], [10.73, 3.91, 8.99], [4.56, 3.51, 5.52], [3.56, 1.93, 13.89], [1.36, 10.3, 6.89], [12.16, 9.55, 0.56], [4.81, 13.93, 15.07], [10.96, 4.1, 13.31], [7.36, 1.9, 8.64], [4.51, 8.08, 5.0], [5.24, 11.97, 3.62], [8.67, 6.09, 1.56], [7.96, 2.53, 0.11], [3.14, 3.27, 9.26], [11.41, 0.25, 8.04], [14.74, 2.98, 4.32], [12.07, 1.44, 0.76], [2.55, 0.44, 3.07], [13.85, 6.97, 13.29], [3.14, 9.42, 0.96], [4.98, 5.66, 14.4], [0.17, 11.53, 13.61], [0.06, 1.69, 8.62], [2.32, 14.85, 11.42], [2.17, 4.11, 2.03], [14.17, 12.86, 10.3], [10.55, 3.01, 4.73]]}}, "density": {"method": "The volume that VASP's r²SCAN+rVV10 gave after the learned potential's quench.", "known_error": "It was about 4% under the measured density in 32 chalcogenide glasses and films.", "g_per_cm3": 5.94}, "thermal_conductivity": {"method": "Calculated by the harmonic theory of Allen and Feldman, in r²SCAN+rVV10 without spin, by our plane-wave PAW DFT code. That relaxed the cell's atoms again at its volume, to 0.003 eV/Å, and found its force constants by perturbation theory, at 300 eV and Γ. They were interpolated to 4×4×4 wavevectors. The long-ranged forces of the Born charges are left out in this cell, where the filled and empty levels at that k-point, which may be a defect's, lie within 0.5 eV, and the levels there are smeared by 0.05 eV. A mode's diffusivity sums its couplings to the others by the heat flux, and we gave that sum's delta function a Gaussian's standard deviation of 0.26 meV, which is four spacings of the lower half of the modes. The modes have Bose–Einstein statistics, and the structure is frozen at every temperature. Anharmonicity, the long free paths of sound waves, any electrons' heat and a film's interfaces are left out.", "known_error": "It usually reads low, and it failed its check on changes. For about 35 chalcogenide glasses and films at room temperature, it gave a median of about 0.75 of the measured value, and 0.6 to 1.15 for eight in ten. Most bulk selenides read about 0.7, as did Ge₂Sb₂Te₅, the best-measured film, while one laboratory's films and two Te-rich glasses mostly read high. It followed the changes among bulk Ge–Ga–Se glasses, but among like tellurides it did worse than assuming none. Other temperatures are unchecked, and many such glasses soften or crystallise below 600 K.", "cautions": ["Some of these results are doubtful; see the notes after them."], "at_300_k_w_per_m_k": 0.175, "along_x_y_and_z_at_300_k_w_per_m_k": [0.191, 0.178, 0.156], "by_temperature_w_per_m_k": {"100 K": 0.163, "150 K": 0.171, "200 K": 0.173, "250 K": 0.175, "300 K": 0.175, "400 K": 0.176, "500 K": 0.176, "600 K": 0.177}, "notes_on_the_results": {"cautions": ["In this cell, some interpolated modes away from Γ are imaginary, and are left out."]}}, "notes_on_the_results": {"remarks": ["3 of the 6 melts showed Bragg peaks at first, and ended amorphous only when cooled again, faster.", "1 of the 6 melts ended with crystallites or stacked layers, and is left out."]}, "run_times": ["r²SCAN+rVV10 relaxation, perturbation theory and Allen–Feldman sums in our DFT code (100 atoms): 3,005 s on 16 vCPUs (AMD EPYC)."]}